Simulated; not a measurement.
{"formula": "Mg3Pd4As", "space_group": "R-3m", "property": "optical response and colour of a metal", "method": {"name": "r²SCAN", "program": "dft", "known_error": "In our tests on 21 metals, its reflectance near 633 nm missed the measured one by 4 percentage points in the median, but by 19 to 28 in copper, TiN and AuAl₂, and in an earlier test by 38 in VN."}, "notes": ["The spectrum is that of independent particles, without local fields or spin–orbit coupling. The free electrons' damping isn't calculated, but taken as 0.1 eV. The transitions between bands are smeared by 0.1 eV, and their lifetimes, which would smooth peaks and dips, are left out.", "A reflectance is a flat surface's at normal incidence, and the colour is that of its mirror reflection in daylight. They and ε are means over polarisations. The film is free-standing and has that mean ε, and the sunlight is AM1.5G. The sphere is far smaller than the wavelength, and a value for a range is a mean over photon energy. The dip is the lowest clear local minimum from 390 to 750 nm, and its place is only rough.", "The lowest plasmon is taken as the first energy at which ε₁ rises through zero with an ε₂ under 2, or under 5 if that zero is sharp. The strongest peak of energy loss can lie far higher. Over 8 eV ε₁ often grazes zero, so the plasmon can be many eV wide, and another zero could have counted. Its energy hasn't been tested against measurement."], "values": {"unscreened_plasma_energy_of_free_electrons_eV": 4.66, "least_unscreened_plasma_energy_over_polarisations_eV": 3.77, "polarisation_of_plasmon_and_onset": "across c", "lowest_plasmon_eV": 15.38, "interband_onset_eV": null, "reflectance_percent": {"450 nm": 44, "550 nm": 56, "633 nm": 59, "650 nm": 60}, "permittivity_at_633_nm": {"ε1": -4.4, "ε2": 15}, "dip_in_reflectance": {"wavelength_nm": 460, "reflectance_percent": 43}, "interband_ε2": {"0.5 eV": 69, "0.75 eV": 43, "1 eV": 35, "1.25 eV": 25, "1.5 eV": 23, "2 eV": 15, "3 eV": 11, "5 eV": 6.7}, "plasmonic_quality_−ε1/ε2_at_633_nm": 0.3, "colour_CIELAB": {"L*": 79, "a*": 2, "b*": 11, "C*": 11}, "sunlight_absorbed_by_an_opaque_piece_percent": 38, "daylight_through_a_10_nm_film_percent": 34, "width_of_hyperbolic_range_eV": 0.0, "absorption_of_a_small_sphere_in_water_um2_per_um3": {"400 to 700 nm": 23, "700 to 1350 nm": 5.2}, "mean_interband_ε2_from_800_to_2500_nm": 36}, "structure": {"cell": {"a": 4.461, "c": 21.737}, "sites": [["Mg", "3a", 0, 0, 0], ["Mg", "6c", 0, 0, 0.2514], ["Pd", "6c", 0, 0, 0.1265], ["Pd", "6c", 0, 0, 0.3768], ["As", "3b", 0, 0, 0.5]], "relaxed_in": "r²SCAN", "starting_structure": "a calculated one from the Alexandria database"}, "ground_state": {"method": "r²SCAN", "program": "dft", "energy_above_hull_meV_per_atom": 50, "magnetic_order": "none"}, "notes_on_the_results": {"notes": ["The free electrons' plasma energy is 4.66 eV (5.1 across c and 3.8 along c). The plasmon is given for light polarised across c, where the crystal conducts best. That polarisation's ε₁ first rises through zero at 2.64 eV, but with an ε₂ of 8.7 that is too damped to count as a plasmon. The lowest zero that is sharp, or has little loss, is the plasmon at 15.38 eV.", "For light polarised across c, the ε₂ of the transitions between bands is already over 1 at 0.3 eV, the lowest energy that is looked at, so no onset is given. A clear window, in which it stays under 1 just above the plasmon, is looked for only where the plasmon lies under 5 eV.", "At 633 nm, by axis, ε is −7.2 + 10i across c and 1.1 + 23i along c. Depending on the polarisation, it reflects 61% across c and 55% along c, a contrast of 6 points.", "The absorption of a small sphere of it in water has no strong, clear peak between 0.5 and 5 eV, but rises to 67 μm² per μm³ by 5 eV. The sphere's plasmon needs ε₁ near −3.5 and a small ε₂.", "From 6.87 eV to 7.21 eV, ε₁ is negative for one polarisation and positive for another, and that is the widest of several such stretches. But to count as hyperbolic it has to be larger in size than ε₂ in both, and no such range is 0.05 eV wide. Within that stretch it comes nearest at 7.04 eV, where ε is 0.39 + 3.9i across c and −0.41 + 3.8i along c."]}, "run_times": {"this_property": ["r²SCAN single point with independent-particle optics (8 atoms, 500 k-points, 119 bands, k·p interpolation between the k-points): 69 s on 4 vCPUs (AMD EPYC)."]}}